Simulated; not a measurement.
{"formula": "TiCrRhAl", "space_group": "F-43m", "property": "optical response and colour of a metal", "method": {"name": "r²SCAN", "program": "dft", "known_error": "In our tests on 21 metals, its reflectance near 633 nm missed the measured one by 4 percentage points in the median, but by 19 to 28 in copper, TiN and AuAl₂, and in an earlier test by 38 in VN."}, "notes": ["The spectrum is that of independent particles, without local fields or spin–orbit coupling. The free electrons' damping isn't calculated, but taken as 0.1 eV. The transitions between bands are smeared by 0.1 eV, and their lifetimes, which would smooth peaks and dips, are left out.", "A reflectance is a flat surface's at normal incidence, and the colour is that of its mirror reflection in daylight. They and ε are means over polarisations. The film is free-standing and has that mean ε, and the sunlight is AM1.5G. The sphere is far smaller than the wavelength, and a value for a range is a mean over photon energy. The dip is the lowest clear local minimum from 390 to 750 nm, and its place is only rough.", "These are the figures of the magnetic order that is given, and can change much with that order. The plasma energy and colour can be far off if the moments are false. Its magnetic order, with its orbitals, has less symmetry than the structure, and so adds to any difference between polarisations. Domains, or warmth, would average that part out.", "The lowest plasmon is taken as the first energy at which ε₁ rises through zero with an ε₂ under 2, or under 5 if that zero is sharp. The strongest peak of energy loss can lie far higher. Over 8 eV ε₁ often grazes zero, so the plasmon can be many eV wide, and another zero could have counted. Its energy hasn't been tested against measurement.", "The remaining notes are on the crystal's structure and ground state.", "r²SCAN puts the magnetic metals Cr, Fe and Co too low in energy beside many of their compounds, so one that has been made can seem unstable, most of all where that element is among its competing phases.", "r²SCAN can give a metal moments that are too large, or that the real one lacks, and can choose the wrong order."], "caution": "The crystal's structure or ground state is in some doubt; see the notes after the results.", "values": {"unscreened_plasma_energy_of_free_electrons_eV": 1.28, "least_unscreened_plasma_energy_over_polarisations_eV": 1.16, "polarisation_of_plasmon_and_onset": "in the direction in which the crystal conducts best", "lowest_plasmon_eV": 17.18, "interband_onset_eV": null, "reflectance_percent": {"450 nm": 50, "550 nm": 54, "633 nm": 55, "650 nm": 55}, "permittivity_at_633_nm": {"ε1": 12, "ε2": 29}, "dip_in_reflectance": {"wavelength_nm": 420, "reflectance_percent": 49}, "interband_ε2": {"0.5 eV": 35, "0.75 eV": 19, "1 eV": 19, "1.25 eV": 23, "1.5 eV": 26, "2 eV": 29, "3 eV": 19, "5 eV": 9.0}, "colour_CIELAB": {"L*": 78, "a*": 0, "b*": 4, "C*": 4}, "sunlight_absorbed_by_an_opaque_piece_percent": 47, "daylight_through_a_10_nm_film_percent": 17, "absorption_of_a_small_sphere_in_water_um2_per_um3": {"400 to 700 nm": 10, "700 to 1350 nm": 2.8}, "mean_interband_ε2_from_800_to_2500_nm": 22}, "structure": {"cell": {"a": 6.079}, "sites": [["Ti", "4a", 0, 0, 0], ["Cr", "4c", 0.25, 0.25, 0.25], ["Rh", "4d", 0.75, 0.75, 0.75], ["Al", "4b", 0.5, 0.5, 0.5]], "relaxed_in": "r²SCAN", "starting_structure": "a calculated one from the Open Quantum Materials Database"}, "ground_state": {"method": "r²SCAN", "program": "dft", "energy_above_hull_meV_per_atom": 80, "magnetic_order": "ferromagnetic", "kind_of_order_is_decided_in_this_method": false}, "notes_on_the_results": {"notes": ["The free electrons' plasma energy is 1.28 eV (1.3 at 39° from a, 1.3 at 37° from c and 1.2 at 55° from a). The plasmon is given for light polarised in the direction in which the crystal conducts best. With the transitions between bands, the lowest plasmon lies at 17.18 eV, where that polarisation's ε₁ rises through zero and ε₂, with the free electrons' part, is 0.90.", "Up to 8 eV, the mean ε₂ of the transitions between bands has a local peak of 29 at 1.9 eV. For light polarised in the direction in which the crystal conducts best, the ε₂ of the transitions between bands is already over 1 at 0.3 eV, the lowest energy that is looked at, so no onset is given. A clear window, in which it stays under 1 just above the plasmon, is looked for only where the plasmon lies under 5 eV.", "The absorption of a small sphere of it in water has no strong, clear peak between 0.5 and 5 eV, but rises to 59 μm² per μm³ by 5 eV. The sphere's plasmon needs ε₁ near −3.5 and a small ε₂.", "The remaining notes are on the crystal's structure and ground state.", "The magnetic order is undecided, since the lowest states are too close to rank with confidence.", "A distortion to a lower symmetry shifts atoms by up to 0.06 Å, which is averaged out in the structure that is given."]}, "run_times": {"this_property": ["r²SCAN single point with independent-particle optics (8 atoms, 864 k-points, 114 bands, k·p interpolation between the k-points, spin-polarised): 61 s on 16 vCPUs (AMD EPYC)."]}}